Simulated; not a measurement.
{"formula": "LaAuTe2", "space_group": "Pm", "property": "Mössbauer parameters", "of": {"nucleus": "197Au"}, "method": {"name": "r²SCAN+rVV10", "program": "dft", "known_error": "Those of linear gold(I) were 11 to 38% too small, and those of square-planar gold(III) up to 1.9 mm/s off, most of all where the measured one is near zero."}, "notes": ["Spin–orbit coupling is left out, which can move the gradients at and beside Au and Te. In our tests it moved some heavy elements' by next to nothing, and Bi's in Bi₂Se₃ by over half.", "The remaining notes are on the crystal's structure and ground state.", "Without spin–orbit coupling, a narrow gap in r²SCAN+rVV10 of a compound of Sb, Te, Hg or Tl can be too wide as well as too narrow."], "values": {"sites": {"Au": {"isomer_shift_mm_per_s": null, "quadrupole_splitting_mm_per_s": 5.4, "Vzz_1e21_V_per_m2": 50.7, "asymmetry": 0.16, "Vzz_axis": "along a"}}}, "structure": {"cell": {"a": 4.2, "b": 4.582, "c": 6.6, "beta": 107.2}, "sites": [["La", "1a", 0, 0, 0], ["Au", "1b", 0.404, 0.5, 0.7695], ["Te", "1a", 0.2533, 0, 0.5608], ["Te", "1b", 0.5957, 0.5, 0.1953]], "relaxed_in": "r²SCAN+rVV10", "starting_structure": "a calculated one from the Alexandria database"}, "ground_state": {"method": "r²SCAN+rVV10", "program": "dft", "energy_above_hull_meV_per_atom": 129, "magnetic_order": "none"}, "notes_on_the_results": {"notes": ["The parameters are for atoms at rest. Velocities are for the γ ray of 77.3 keV. The splitting has the sign of eQVzz, for the ground level's tabulated quadrupole moment Q of +547 mb (Stone, IAEA, INDC(NDS)-0833, 2021).", "At Au the isomer shift comes out as +2.29 mm/s.", "By Löwdin's projections in the DFT code, Au's d orbitals hold 9.68 electrons, and dxy + dx²−y² − (dxz + dyz)/2 − dz² is −0.02, with z along the axis of Vzz. These counts move charge from anions to cations, so they compare only between sites with like neighbours, and to about 0.03 electron. A positive imbalance makes Vzz more positive, but uneven p orbitals, which aren't counted, often outweigh it.", "The isomer shift is against a source in Pt, from the density at the nucleus by a straight line that is fitted to the measured shifts of 12 sites. It misses those by nearly a fifth of their range, so the shift isn't given as a value.", "The remaining notes are on the crystal's structure and ground state.", "Another structure of this formula, one from OQMD in space group Pbcm, lies 104 meV per atom below the crystal."]}, "run_times": {"this_property": ["r²SCAN+rVV10 single point with electric field gradients (4 atoms, 324 k-points): 51 s on 4 vCPUs (Intel Xeon).", "r²SCAN+rVV10 single point (4 atoms, 324 k-points): 20 s on 4 vCPUs (AMD EPYC).", "Together these used 4.7 vCPU-minutes."]}}